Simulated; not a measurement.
{"formula": "YBiPdSe3", "space_group": "Cmcm", "property": "relaxed structure and formation energy", "method": {"name": "r²SCAN+rVV10", "program": "dft", "known_error": "On layered crystals in our tests, it missed measured formation enthalpies by 0.08 eV per atom and volumes by 1.9% on average. Its competing phases and elements may have used any of our builds. Put on one zero, their energies agreed within 0.13 meV per atom in nine of ten, but about one magnetic run in fifty ended in another state."}, "notes": ["A learned potential took the relaxation's first steps, and DFT finished it. No distortion of lower symmetry was looked for, except any that an order of spins or orbitals brings, so the crystal may be unstable against one.", "The values with spin–orbit coupling rest on a further run, with no atom moved. All the others leave it out. In our tests on four compounds of Pb, formation energies lay 0.12 eV per atom below measured enthalpies on average without the coupling, and 0.03 below with it.", "The hull is built from a list of measured and predicted phases of these elements, in the same method. Most of those were relaxed by a learned potential and then loosely by DFT, which in a few left the potential's cell as it was.", "In our tests the cohesive energies of 22 transition metals missed by 0.4 eV per atom on average, and a compound carries its elements' errors in proportion.", "Without spin–orbit coupling, which lowers free atoms of Tl, Pb, Bi and Po, the cohesive energy is too high.", "A label such as Se1 counts that element's sites, in the structure's order.", "Our list of phases has no other structure of this formula, so none was compared."], "caution": "Some of these results are doubtful; see the notes after them.", "values": {"formation_energy_eV_per_atom": -1.051, "energy_above_hull_meV_per_atom": 105, "cohesive_energy_eV_per_atom": 4.29, "band_gap_eV": 0.0, "states_at_fermi_level_per_eV_per_atom": 0.04, "unenhanced_sommerfeld_coefficient_mJ_per_K2_per_mol_of_atoms": 0.1, "density_g_per_cm3": 7.27, "volume_Å3_per_atom": 24.4, "magnetic_order": "none", "formation_energy_with_spin_orbit_eV_per_atom": -1.023, "band_gap_with_spin_orbit_eV": 0.0, "states_at_fermi_level_with_spin_orbit_per_eV_per_atom": 0.08, "dimensions_of_bonding": 2, "is_polar": false, "nearest_neighbours_Å": {"Pd–Se": 2.56, "Bi–Pd": 2.78, "Y–Se": 2.87}, "neighbours": {"Y": "6 Se (4 at 2.87 and 2 at 2.88 Å) [YSe₆ octahedron, angles 84 to 96°]", "Bi": "2 Pd at 2.78 Å and 4 Se at 3.06 Å [BiSe₄, all to one side, with angles of 81, 93 and 154°]", "Pd": "4 Se (2 at 2.56 and 2 at 2.66 Å) and 2 Bi at 2.78 Å [PdSe₄ tetrahedron, angles 96 to 120°]", "Se1": "2 Pd at 2.66 Å and 2 Y at 2.88 Å", "Se2": "1 Pd at 2.56 Å, 2 Y at 2.87 Å and 2 Bi at 3.06 Å"}, "shortest_distances_of_other_pairs_Å": {"Y–Pd": 3.42, "Y–Bi": 3.81, "Y–Y": 3.96, "Bi–Bi": 3.96, "Pd–Pd": 3.96}, "lowest_mixture_of_other_formulas": [{"formula": "Y2Se3", "space_group": "Fddd", "share_of_atoms": 0.417, "formation_energy_eV_per_atom": -2.192, "structure_is_from": "the Materials Project"}, {"formula": "BiPdSe", "space_group": "P2_13", "share_of_atoms": 0.333, "formation_energy_eV_per_atom": -0.419, "structure_is_from": "the Materials Project"}, {"formula": "Bi2Se3", "space_group": "R-3m", "share_of_atoms": 0.139, "formation_energy_eV_per_atom": -0.439, "structure_is_from": "the Materials Project"}, {"formula": "PdSe", "space_group": "P4_2/m", "share_of_atoms": 0.111, "formation_energy_eV_per_atom": -0.378, "structure_is_from": "the Materials Project"}], "energy_above_that_mixture_meV_per_atom": 105}, "structure": {"cell": {"a": 3.961, "b": 13.757, "c": 10.749}, "sites": [["Y", "4a", 0, 0, 0], ["Bi", "4c", 0, 0.1967, 0.25], ["Pd", "4c", 0, 0.5546, 0.25], ["Se", "4c", 0, 0.9256, 0.25], ["Se", "8f", 0, 0.3527, 0.5429]], "relaxed_in": "r²SCAN+rVV10", "before_relaxation": {"source": "a calculated one from the Open Quantum Materials Database", "space_group": "Cmcm", "cell": {"a": 3.966, "b": 14.022, "c": 10.675}, "sites": [["Y", "4a", 0, 0, 0], ["Bi", "4c", 0, 0.194, 0.25], ["Pd", "4c", 0, 0.548, 0.25], ["Se", "4c", 0, 0.9215, 0.25], ["Se", "8f", 0, 0.3527, 0.5433]]}}, "notes_on_the_results": {"notes": ["The states at the Fermi level are averaged over about 0.1 eV. Its bands overlap so little that this average may be what gives it most of them, so they and the Sommerfeld coefficient are only rough.", "Through its 6 Se, Y shares edges with 2 Y, 2 Bi and 4 Pd, and corners with 2 Y (Y–Se–Y 138°) and 4 Bi. Through its 4 Se, Bi shares edges with 2 Y, 2 Bi and 2 Pd, and corners with 4 Y. Through its 4 Se, Pd shares edges with 4 Y and 2 Bi, and corners with 2 Pd (Pd–Se–Pd 96°).", "The strongest bonds, judged by their lengths, form layers, and the shortest contact between those is Se–Se at 3.57 Å.", "The formation energy is relative to hcp Y (ferromagnetic in r²SCAN+rVV10, unlike the real metal; the moments lower that metal by about 40 meV per Y atom), rhombohedral Bi, fcc Pd (ferromagnetic in r²SCAN+rVV10, unlike the real metal; the moments lower that metal by about 10 meV per Pd atom) and trigonal Se.", "No lower state came from starting with parallel spins.", "It has no gap, as the valence and conduction bands overlap, by at least 0.14 eV.", "With spin–orbit coupling it has no gap, as the valence and conduction bands overlap by at least 0.27 eV. Without it there is none, as they overlap by at least 0.14 eV. The two overlaps come from different k-points, so a change in them needn't all be the coupling's.", "Its bands, in r²SCAN+rVV10, touch or overlap only slightly, and that functional can close a real gap."]}, "run_times": {"relaxation_and_ground_state": ["The learned potential PET-MAD, first guess at the structure, which DFT may not use (12 atoms): 16 s on 4 vCPUs (Intel Xeon).", "r²SCAN+rVV10 single point, 2 runs (12 atoms): 10 s (108 k-points, light settings) and 30 s (48 k-points, spin-polarised) on 4 vCPUs.", "r²SCAN+rVV10 single point, 2 runs (12 atoms, 108 k-points, spin-polarised, light settings): 7 to 14 s each on 16 vCPUs (Intel Xeon).", "r²SCAN+rVV10 relaxation, 3 runs (12 atoms): from 9 s (81 k-points, 8 steps) to 19 s (144 k-points, 5 steps) on 16 vCPUs, summing to 45 s.", "r²SCAN+rVV10 single point with band energies, 3 runs (12 atoms, 160 k-points): from 10 s (bands at 10 k-points) to 24 s (bands at 473 k-points) on 16 vCPUs, summing to 58 s.", "r²SCAN+rVV10 single point with density of states (12 atoms, 96 k-points, 768-point k-mesh for the density of states): 30 s on 16 vCPUs (Intel Xeon).", "r²SCAN+rVV10+SOC single point with density of states (12 atoms, 96 k-points, 768-point k-mesh for the density of states): 49 s on 16 vCPUs (Intel Xeon).", "r²SCAN+rVV10+SOC single point with band energies (12 atoms, 96 k-points, bands at 13 k-points): 34 s on 16 vCPUs (Intel Xeon).", "Together these used 67 vCPU-minutes."]}}